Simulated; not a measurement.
{"material": "amorphous Si₂N₂O", "defect": "Co in place of Si", "method": "These results are calculated by density functional theory, in the hybrid HSE06 unless a key names another functional. The film is modelled by 6 periodic cells, with no surface, which were chosen from 32 for a low energy, a wide gap and few dangling bonds. First the learned potential PET-MAD-S 1.6 quenched 1 from the melt at about 60 K/ps, with springs to keep hot anions from pairing; learned NEP potentials quenched 5 from the melt at about 4 K/ps and a chosen density, with springs against gas molecules, and the learned PET-MAD-S 1.6 annealed those. r²SCAN then aged each by keeping whichever of over 100 local disturbances lowered it, and r²SCAN+rVV10 relaxed it to zero stress. Plain r²SCAN then relaxed its atoms once more. Each site is a random Si atom of a cell. The film only relaxes about the defect, and isn't melted or annealed with it, so an impurity that was there during growth may be bonded otherwise. Our plane-wave PAW DFT code relaxed each charge at fixed volume and spin, first in r²SCAN (500 eV) from distorted starts and from the neighbouring charges' structures, and then in HSE06 (450 eV) from the best of those, at the k-point (¼, ¼, ¼), with Γ too for the band edges. Spin–orbit coupling and zero-point motion are left out. Charged cells have Kumagai and Oba's correction, and vertical levels that of Gake et al., both in our own code, with the film's dielectric constants from perturbation theory in r²SCAN, at Γ in one to three of its cells. A carrier that is trapped away from the defect gets a point charge of its own, even in a neutral cell. Where such a neutral has one pair and no spin, the defect's point charge is shifted by the dipole of the ions' moves. With a distant carrier the correction is rough, and can be off by more than the error stated below.", "known_error": "In our tests, mostly on vacancies, H and main-group guests in oxides and nitrides, a site's thermodynamic level in HSE06 moved by 0.05 eV in VASP at the same structures (root mean square), by 0.2 in a cell four times as large, and by 0.2 with 60% more starts, which moved a mean of six sites by 0.1. Most hardly moved, and a few by 1 eV or more. Those starts moved HSE06's vertical levels by 0.4 eV, and formation energies in both HSE06 and r²SCAN by 0.2, apart from two sites in Si₃N₄. Where we compared them, HSE06's gaps of such cells lay from about 1.5 eV under measured ones (SiO₂ and AlN) to about 1 over (Nb₂O₅), so whether a level near an edge is in a real film's gap isn't settled.", "check_against_measurements": "We found no measured level of an identified defect in an amorphous nitride. In HSE06, eleven vertical levels in amorphous oxides were 0.9 eV from measured absorption, photoemission and detrapping energies (root mean square), which misses our bar of 0.6, though an absorption also has the attraction that these leave out. The error in a change was 1.2 eV, against 2.1 for predicting none. HSE06's thermodynamic levels in two silicate glasses failed against redox potentials in melts: under 80% of pairs were in order, and changes were worse than predicting none. A melt compensates each charge and these cells don't, and the errors follow the defect's charge, by about 1 eV for each unit.", "definitions": "A level is the Fermi level at which two relaxed charges are equal in energy, whatever barrier lies between them. A vertical level keeps the atoms of its first charge, and has no attraction between electron and hole. Each method's edges are its own highest filled and lowest empty levels of the same cell with nothing added. They can be tail states, and they and the film's own traps can lie on the miscoordinated atoms that a fast quench leaves. U is the level at which a charge gains an electron less that at which it loses one. It is given only at sites where every carrier is on or beside the defect, and the spin on the Co changes in both steps with no bond between anions made or broken, so its mean needn't be the difference of the mean levels. A carrier counts as spread if under about half of it lies in a sphere of 15 atoms' volume. So small a cell can't hold a shallow, hydrogen-like state. A state with no unpaired electron is spin-restricted. Some vertical levels' final states were also tried with two unpaired electrons, of parallel or opposed spins, and the lowest that is on or beside the defect counts. Each method has its own state of each charge, which is the lowest that it found before any correction, except that one with a spread carrier has to be 0.7 eV lower to count, and one with a carrier trapped elsewhere 0.5 eV. Charges that weren't tried can be lower, as the film itself can trap further carriers. A bond is any contact within 0.45 Å of the covalent radii's sum that no third atom bridges at over 80°. But two cations, or two anions, that have two N or O neighbours in common count as bonded only if they share a filled orbital near the gap. Formation energies have the Fermi level at the method's own valence edge, and exchange atoms with fcc Co and Si. They leave out what the glass itself gained, where undoing the defect shows a gain. If the Co held all the change, its formal valence would be the charge plus 4. An atom's spin or share is that in its Voronoi cell. Where a state lists contacts between the film's cations, two that have an N or O neighbour in common appear only if they share a filled orbital near the gap. A real bond can be missing from that list.", "charges_tried": ["+1", "0", "−1", "−2"], "charges_left_out_as_too_large_for_the_cell": ["−3"], "site": "5 of 6", "place_angstrom": [6.78, 9.85, 6.6], "bonds_of_the_Si_that_was_there_in_r2scan": "O at 1.63, N at 1.69, N at 1.73, N at 1.78 Å", "the_host_cells_atoms_by_number_of_bonds_in_r2scan": {"N": {"2": 1, "3": 41, "4": 2}, "O": {"2": 22}, "Si": {"4": 43, "5": 1}}, "structure_before_relaxing_made_from_the_r2scan_host": {"lattice_angstrom": [[11.337, 0.254, -0.166], [0.25, 10.984, -0.148], [-0.163, -0.148, 10.613]], "positions_angstrom": {"N1": [8.77, 9.13, 2.86], "N2": [8.17, 6.69, 4.06], "N3": [2.21, 6.44, 2.21], "N4": [10.74, 3.15, 1.56], "N5": [10.92, 9.67, 0.27], "N6": [0.51, 2.91, 10.1], "N7": [9.17, 7.46, 9.51], "N8": [11.46, 5.09, 3.51], "N9": [9.17, 4.62, 10.14], "N10": [5.64, 9.97, 2.73], "N11": [2.77, 4.83, 10.33], "N12": [8.68, 7.69, 6.68], "N13": [3.48, 1.18, 2.65], "N14": [6.34, 8.63, 5.38], "N15": [10.79, 10.63, 2.88], "N16": [7.32, 0.22, 6.13], "N17": [9.13, 4.55, 5.44], "N18": [8.39, 0.29, 0.86], "N19": [7.36, 4.24, 8.06], "N20": [2.13, 9.41, 2.17], "N21": [6.39, 2.25, 1.66], "N22": [6.63, 4.73, 0.22], "N23": [3.69, 10.61, 0.24], "N24": [2.83, 3.4, 8.26], "N25": [6.66, 5.74, 5.85], "N26": [4.66, 9.15, 8.93], "N27": [-0.02, 8.02, 7.86], "N28": [7.24, 9.33, 8.19], "N29": [7.6, 2.59, 5.81], "N30": [10.2, 1.32, 5.37], "N31": [10.31, 1.21, 9.96], "N32": [4.44, 4.2, 2.03], "N33": [9.78, 2.94, 7.61], "N34": [3.45, 2.3, 0.21], "N35": [5.73, 0.41, 10.11], "N36": [-0.3, 5.66, 1.09], "N37": [4.19, 8.08, 0.94], "N38": [4.15, 10.43, 4.59], "N39": [1.0, 0.55, 1.45], "N40": [5.65, 1.64, 4.31], "N41": [7.08, 4.03, 3.27], "N42": [8.21, 1.09, 3.54], "N43": [3.41, 0.74, 8.56], "N44": [2.04, 3.66, 2.07], "O45": [8.64, 6.83, 1.38], "O46": [0.62, 1.98, 3.82], "O47": [2.84, 9.79, 6.75], "O48": [6.75, 6.8, 8.35], "O49": [4.02, 7.91, 3.65], "O50": [6.67, 9.06, 0.22], "O51": [5.06, 2.29, 6.97], "O52": [0.52, 1.46, 7.72], "O53": [2.27, 8.54, 9.3], "O54": [2.73, 1.44, 6.12], "O55": [5.36, 10.58, 6.89], "O56": [0.43, 7.13, 10.02], "O57": [11.25, 7.84, 2.88], "O58": [0.29, 3.57, 5.98], "O59": [11.05, 6.5, 5.73], "O60": [10.46, 8.98, 5.14], "O61": [1.41, 10.69, 4.75], "O62": [4.72, 5.31, 7.98], "O63": [9.66, 9.9, 8.8], "O64": [2.25, 6.2, 8.05], "O65": [7.69, 2.3, 9.94], "O66": [6.42, 7.59, 2.35], "Si67": [3.5, 2.73, 1.89], "Si68": [10.39, 7.86, 6.36], "Si69": [8.01, 7.57, 2.63], "Si70": [0.58, 3.35, 2.93], "Si71": [7.11, 1.43, 0.35], "Si72": [10.76, 5.04, 5.11], "Si73": [2.3, 3.22, 9.9], "Si74": [8.93, 10.81, 2.35], "Si75": [6.29, 5.47, 7.53], "Si76": [9.74, 10.73, 10.17], "Si77": [7.59, 3.95, 9.79], "Si78": [2.58, -0.01, 1.77], "Si79": [4.69, 0.44, 3.59], "Si80": [3.08, 7.94, 2.29], "Si81": [6.16, 4.05, 1.64], "Si82": [10.33, 8.99, 3.55], "Si83": [6.17, 1.63, 5.98], "Si84": [8.44, 3.68, 6.85], "Si85": [0.15, 1.75, 0.7], "Si86": [1.32, 7.36, 8.69], "Si87": [10.75, 4.36, 0.34], "Si88": [8.49, 1.17, 5.27], "Si89": [0.49, 6.15, 2.53], "Si90": [9.52, 6.41, 0.11], "Si91": [10.94, 2.48, 6.42], "Si92": [6.19, 9.74, 9.46], "Si93": [2.82, 10.85, 5.51], "Si94": [10.83, 2.22, 8.73], "Si95": [7.42, 7.27, 5.51], "Si96": [6.92, 2.29, 3.3], "Si97": [4.01, 0.77, 10.15], "Si98": [7.69, 5.04, 4.53], "Si99": [-0.05, 0.58, 4.32], "Si100": [3.54, 8.89, 10.19], "Si101": [3.5, 2.04, 7.45], "Si102": [8.02, 7.8, 8.29], "Si103": [5.09, 9.05, 4.19], "Si104": [0.59, 9.96, 1.65], "Si105": [10.56, 8.5, 9.36], "Si106": [3.0, 5.06, 1.48], "Si107": [4.04, 10.19, 7.76], "Si108": [3.27, 5.05, 8.63], "Si109": [5.71, 8.76, 1.49], "Co110": [6.78, 9.85, 6.6]}}, "gap_in_hse06_ev": 4.71, "gap_in_r2scan_ev": 3.81, "levels": [{"charges": "+1/0", "above_valence_edge_in_hse06_ev": -0.15, "below_conduction_edge_in_hse06_ev": 4.86, "above_valence_edge_in_r2scan_ev": -0.19, "notes_on_hse06": ["Here it lies below the valence edge, so charge +1 is at best metastable.", "Here the spin changes on the atoms beside the Co, and hardly on the Co itself."]}, {"charges": "0/−1", "above_valence_edge_in_hse06_ev": 1.06, "below_conduction_edge_in_hse06_ev": 3.65, "above_valence_edge_in_r2scan_ev": 0.51}, {"charges": "−1/−2", "above_valence_edge_in_hse06_ev": 1.33, "below_conduction_edge_in_hse06_ev": 3.39, "above_valence_edge_in_r2scan_ev": 1.06}], "vertical_levels": [{"from_charge": "+1", "to_charge": "0", "above_valence_edge_in_hse06_ev": 0.92, "below_conduction_edge_in_hse06_ev": 3.79}, {"from_charge": "0", "to_charge": "−1", "above_valence_edge_in_hse06_ev": 4.07, "below_conduction_edge_in_hse06_ev": 0.65}, {"from_charge": "−1", "to_charge": "−2", "above_valence_edge_in_hse06_ev": 2.01, "below_conduction_edge_in_hse06_ev": 2.7}, {"from_charge": "−2", "to_charge": "−1", "above_valence_edge_in_hse06_ev": 0.49, "below_conduction_edge_in_hse06_ev": 4.22}], "states_in_hse06": [{"charge": "+1", "unpaired_electrons": 2, "carriers": "on or beside the defect", "formation_energy_in_r2scan_ev": 4.79, "correction_included_in_hse06_ev": 0.28, "bonds_of_the_added_Co": "N at 1.69, N at 1.93, N at 1.94, O at 2.11, N at 2.32 Å", "atoms_with_most_spin": [{"atom": "Co110", "spin": 2.72}, {"atom": "N28", "spin": -0.6, "from_the_added_atom_angstrom": 1.9, "bonds": "Si at 1.72, Si at 1.76, Co at 1.93 Å"}, {"atom": "N16", "spin": -0.21, "from_the_added_atom_angstrom": 1.7, "bonds": "Co at 1.69, Si at 1.71 Å"}, {"atom": "O63", "spin": -0.15, "from_the_added_atom_angstrom": 3.3, "bonds": "Si at 1.62, Si at 1.83 Å"}], "other_minima": [{"uncorrected_energy_over_this_in_hse06_ev": -0.49, "unpaired_electrons": 4, "carriers": "some trapped elsewhere in the film"}, {"uncorrected_energy_over_this_in_hse06_ev": -0.49, "unpaired_electrons": 2, "carriers": "some trapped elsewhere in the film"}, {"uncorrected_energy_over_this_in_hse06_ev": 0.14, "unpaired_electrons": 4}, {"uncorrected_energy_over_this_in_hse06_ev": 0.3, "unpaired_electrons": 2}, {"uncorrected_energy_over_this_in_hse06_ev": 0.77, "unpaired_electrons": 0}], "unpaired_electrons_tried_in_either_method": [0, 2, 4], "starts": {"HSE06": 10, "r²SCAN": 30}, "largest_force_ev_per_angstrom": 0.021, "relaxed_positions_of_atoms_that_moved_over_0.15_angstrom": {"N14": [6.22, 8.53, 5.31], "N16": [8.21, -0.4, 5.79], "N17": [9.01, 4.37, 5.45], "N23": [3.68, 10.65, 0.07], "N24": [2.7, 3.48, 8.24], "N26": [4.88, 9.34, 8.79], "N28": [7.38, 9.35, 8.36], "N29": [7.55, 2.17, 6.13], "N43": [3.65, 0.93, 8.45], "O47": [3.16, 9.92, 6.76], "O51": [4.89, 2.67, 6.77], "O53": [2.45, 8.51, 9.07], "O55": [5.78, 11.1, 6.69], "O56": [0.53, 7.27, 10.04], "O59": [10.86, 6.41, 5.81], "O63": [9.51, 9.88, 8.85], "Si83": [5.89, 1.61, 6.06], "Si84": [8.36, 3.53, 6.92], "Si92": [6.29, 9.87, 9.58], "Si100": [3.66, 8.95, 10.0], "Si101": [3.42, 2.22, 7.37], "Si107": [4.44, 10.47, 7.58], "Co110": [7.3, 9.66, 6.45]}}, {"charge": "0", "unpaired_electrons": 3, "carriers": "on or beside the defect", "lowest_of_the_charges_tried_at_fermi_levels": "below 1.06 eV", "formation_energy_in_r2scan_ev": 4.6, "bonds_of_the_added_Co": "N at 1.93, N at 2.02, O at 2.09, N at 2.17, N at 2.40 Å", "new_bonds_between_anions": ["N28–O63 at 1.44 Å"], "atoms_with_most_spin": [{"atom": "Co110", "spin": 2.66}], "other_minima": [{"uncorrected_energy_over_this_in_hse06_ev": 0.46, "unpaired_electrons": 3}, {"uncorrected_energy_over_this_in_hse06_ev": 0.55, "unpaired_electrons": 5}, {"uncorrected_energy_over_this_in_hse06_ev": 0.74, "unpaired_electrons": 1}], "unpaired_electrons_tried_in_either_method": [1, 3, 5], "starts": {"HSE06": 4, "r²SCAN": 30}, "largest_force_ev_per_angstrom": 0.009, "relaxed_positions_of_atoms_that_moved_over_0.15_angstrom": {"N1": [8.69, 9.19, 2.97], "N7": [9.29, 7.34, 9.55], "N13": [3.45, 1.11, 2.52], "N15": [10.69, 10.63, 3.03], "N16": [8.66, -0.55, 5.59], "N17": [9.01, 4.36, 5.46], "N23": [3.58, 10.63, 0.05], "N26": [4.98, 9.35, 8.79], "N28": [7.72, 9.48, 8.58], "N29": [7.58, 2.08, 6.15], "N30": [10.32, 1.53, 5.23], "N37": [4.27, 8.14, 0.8], "N39": [0.84, 0.44, 1.57], "N41": [6.98, 4.03, 3.38], "N43": [3.71, 0.91, 8.45], "O46": [0.78, 2.08, 3.78], "O47": [3.2, 9.93, 6.75], "O51": [4.92, 2.67, 6.77], "O53": [2.57, 8.48, 9.0], "O55": [5.83, 11.1, 6.68], "O56": [0.77, 7.14, 10.09], "O57": [11.39, 8.08, 2.36], "O59": [10.91, 6.25, 6.08], "O60": [10.71, 8.51, 5.05], "O63": [8.97, 10.16, 8.79], "Si68": [10.38, 7.73, 6.46], "Si78": [2.43, -0.09, 1.64], "Si82": [9.76, 9.54, 4.3], "Si83": [5.91, 1.61, 6.03], "Si84": [8.38, 3.48, 6.91], "Si86": [1.46, 7.39, 8.62], "Si88": [8.67, 1.08, 5.21], "Si89": [0.52, 6.26, 2.42], "Si92": [6.36, 9.87, 9.63], "Si99": [0.06, 0.68, 4.21], "Si100": [3.72, 8.95, 10.0], "Si101": [3.46, 2.2, 7.37], "Si102": [8.12, 7.72, 8.37], "Si104": [0.4, 9.39, 1.91], "Si105": [10.75, 8.23, 9.55], "Si107": [4.5, 10.47, 7.57], "Co110": [7.41, 9.76, 6.44]}}, {"charge": "−1", "unpaired_electrons": 4, "carriers": "on or beside the defect", "lowest_of_the_charges_tried_at_fermi_levels": "above 1.06 eV and below 1.33 eV", "formation_energy_in_r2scan_ev": 5.11, "correction_included_in_hse06_ev": 0.07, "bonds_of_the_added_Co": "N at 1.88, N at 1.88, N at 2.00, O at 2.13, N at 2.29 Å", "atoms_with_most_spin": [{"atom": "Co110", "spin": 3.04}, {"atom": "N28", "spin": 0.26, "from_the_added_atom_angstrom": 1.9, "bonds": "Si at 1.67, Si at 1.72, Co at 1.88 Å"}, {"atom": "N16", "spin": 0.19, "from_the_added_atom_angstrom": 1.9, "bonds": "Si at 1.68, Si at 1.71, Co at 1.88 Å"}, {"atom": "N14", "spin": 0.17, "from_the_added_atom_angstrom": 2.0, "bonds": "Si at 1.70, Si at 1.72, Co at 2.00 Å"}], "other_minima": [{"uncorrected_energy_over_this_in_hse06_ev": 0.02, "unpaired_electrons": 2}, {"uncorrected_energy_over_this_in_hse06_ev": 0.13, "unpaired_electrons": 4}], "unpaired_electrons_tried_in_either_method": [0, 2, 4], "starts": {"HSE06": 4, "r²SCAN": 26}, "largest_force_ev_per_angstrom": 0.019, "relaxed_positions_of_atoms_that_moved_over_0.15_angstrom": {"N1": [8.65, 9.18, 2.94], "N5": [10.86, 9.63, 0.42], "N15": [10.67, 10.61, 3.07], "N16": [8.53, -0.56, 5.57], "N17": [8.98, 4.32, 5.43], "N23": [3.46, 10.67, 0.08], "N26": [4.8, 9.37, 8.82], "N28": [7.4, 9.4, 8.34], "N29": [7.57, 2.06, 6.14], "N30": [10.32, 1.46, 5.26], "N37": [4.2, 8.18, 0.81], "N39": [0.88, 0.65, 1.74], "N43": [3.66, 0.92, 8.45], "O46": [0.72, 2.16, 3.87], "O47": [3.14, 9.95, 6.71], "O51": [4.91, 2.65, 6.76], "O53": [2.45, 8.48, 9.02], "O55": [5.8, 11.08, 6.68], "O56": [0.58, 7.29, 10.08], "O57": [11.39, 8.01, 2.55], "O59": [10.83, 6.24, 6.02], "O60": [10.63, 8.53, 5.04], "O63": [9.82, 9.93, 8.87], "Si68": [10.34, 7.71, 6.43], "Si72": [10.65, 4.94, 5.12], "Si78": [2.37, -0.05, 1.69], "Si82": [9.69, 9.54, 4.28], "Si83": [5.9, 1.58, 6.03], "Si84": [8.37, 3.45, 6.91], "Si88": [8.65, 1.07, 5.18], "Si99": [0.05, 0.7, 4.16], "Si100": [3.58, 8.99, 10.01], "Si101": [3.44, 2.21, 7.37], "Si104": [0.34, 9.25, 2.06], "Si107": [4.42, 10.46, 7.57], "Co110": [7.41, 9.7, 6.48]}}, {"charge": "−2", "unpaired_electrons": 3, "carriers": "on or beside the defect", "lowest_of_the_charges_tried_at_fermi_levels": "above 1.33 eV", "formation_energy_in_r2scan_ev": 6.17, "correction_included_in_hse06_ev": 0.68, "bonds_of_the_added_Co": "N at 1.94, N at 1.95, N at 2.05, O at 2.15, N at 2.40 Å", "atoms_with_most_spin": [{"atom": "Co110", "spin": 2.64}], "unpaired_electrons_tried_in_either_method": [1, 3], "starts": {"HSE06": 1, "r²SCAN": 20}, "largest_force_ev_per_angstrom": 0.017, "relaxed_positions_of_atoms_that_moved_over_0.15_angstrom": {"N5": [10.85, 9.62, 0.43], "N14": [6.21, 8.51, 5.28], "N15": [10.68, 10.61, 3.06], "N16": [8.59, -0.55, 5.57], "N17": [8.99, 4.32, 5.43], "N23": [3.47, 10.66, 0.07], "N26": [4.8, 9.38, 8.81], "N28": [7.45, 9.41, 8.39], "N29": [7.56, 2.06, 6.12], "N30": [10.31, 1.5, 5.24], "N37": [4.19, 8.17, 0.8], "N39": [0.9, 0.66, 1.69], "N43": [3.65, 0.93, 8.45], "O46": [0.73, 2.13, 3.84], "O47": [3.13, 9.95, 6.73], "O51": [4.91, 2.66, 6.75], "O53": [2.46, 8.48, 9.0], "O55": [5.74, 11.11, 6.66], "O56": [0.6, 7.3, 10.08], "O57": [11.39, 8.0, 2.54], "O59": [10.87, 6.22, 6.01], "O60": [10.63, 8.48, 5.01], "O63": [9.89, 9.94, 8.86], "Si68": [10.33, 7.68, 6.42], "Si72": [10.65, 4.93, 5.11], "Si78": [2.38, -0.06, 1.68], "Si82": [9.68, 9.54, 4.3], "Si83": [5.89, 1.58, 6.02], "Si84": [8.36, 3.45, 6.89], "Si88": [8.65, 1.05, 5.18], "Si92": [6.32, 9.81, 9.5], "Si99": [0.04, 0.69, 4.18], "Si100": [3.6, 8.99, 10.0], "Si101": [3.45, 2.21, 7.37], "Si104": [0.33, 9.25, 2.06], "Si107": [4.42, 10.47, 7.57], "Co110": [7.36, 9.72, 6.46]}}]}